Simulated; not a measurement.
{"formula": "GdN", "space_group": "Fm-3m", "property": "relaxed structure and ground state", "method": {"name": "PBEsol", "program": "VASP 6.6.1", "in_general": "The crystal is relaxed with density functional theory in VASP, a plane-wave PAW code, using PBEsol, a GGA functional, with spin. DFT starts from a learned potential's guess (PET-MAD or PET-OMat) where that lies near the starting structure, and from the starting structure too where the guess goes far. A few collinear magnetic orders are tried wherever a moment survives, and the relaxation keeps the starting symmetry unless such an order lowers it. All this is at 0 K, for perfectly ordered crystals, without zero-point energy, spin–orbit coupling, a Hubbard U or long-range dispersion forces. VASP gives the energies, forces and stresses, and our own optimiser moves the atoms and the cell, with the stress corrected for the finite cutoff."}, "caution": "Some of these results are doubtful; see the notes after them.", "values": {"volume_Å3_per_atom": 14.93, "density_g_per_cm3": 9.52, "formation_energy_eV_per_atom": -1.717, "band_gap_eV": 0.0, "magnetic_order": "ferromagnetic", "net_spin_moment_μB_per_formula_unit": 7.0, "largest_atomic_spin_moment_μB": 6.85}, "structure": {"cell": {"a": 4.925}, "sites": [["Gd", "4a", 0, 0, 0], ["N", "4b", 0.5, 0.5, 0.5]], "relaxed_in": "PBEsol", "starting_structure": "a measured one from the Crystallography Open Database", "before_relaxation": {"space_group": "Fm-3m", "cell": {"a": 4.999}, "sites": [["Gd", "4a", 0, 0, 0], ["N", "4b", 0.5, 0.5, 0.5]]}}, "measured": ["Measured at an unlisted temperature: a = 4.999 Å (Wyckoff, Crystal Structures, volume 1, 1963; COD 9008638). The relaxed volume is 4.4% smaller."], "notes_on_the_results": {"notes": ["Relaxed GdN: space group Fm-3m, 2 atoms in the primitive cell, 14.93 Å³ per atom, 9.52 g/cm³", "Neighbours: Gd has 6 N at 2.46 Å and 12 Gd at 3.48 Å [GdN₆ octahedron]. N has 6 Gd at 2.46 Å.", "Formation energy: −1.717 eV per atom, from hcp Gd (space group P6_3/mmc, antiferromagnetic in PBEsol, unlike the real metal) and N₂ molecules.", "Magnetism: undecided, since the lowest states are too close to rank with confidence. One has opposed spins and no net moment, and the results here are for another, which is ferromagnetic, with a net moment of 7.00 μB per formula unit (μ₀M = 2.732 T). The pairs that N bridges at over 140° are Gd–N–Gd at 4.92 Å (180°). The moments within atomic spheres, whose radii are about 0.4 of each atom's shortest bond and so grow with it, are Gd 6.85, N −0.10 μB.", "This is the lowest state found from six collinear starts. On the structure relaxed from parallel spins, rougher runs with fewer k-points give the states these energies in meV per Gd, by the share of Gd–Gd pairs that are opposed: parallel, 0; 1/3 at 3.48 Å and 1/3 at 4.92 Å, +4.9; 2/3 at 3.48 Å and none at 4.92 Å, +6.0; 7/12 at 3.48 Å and half at 4.92 Å, +9.5; half at 3.48 Å and all at 4.92 Å, +10.8. With each relaxed and with the full k-points, the best other state of short period lies 5.2 meV per Gd higher. An order that turns over less often, as with two layers up and two down, or unevenly, as with one spin in four, lies closer to parallel spins, at +4.5 meV per Gd with the full k-points, but isn't counted as the best other state. The list leaves out further states, from +9.8 up.", "Band gap (PBEsol): none, as the valence and conduction bands overlap, by at least 0.54 eV. The density of states at the Fermi level, averaged over about 0.1 eV, is 0.05 per eV per atom. Its spin polarisation is 78%, in favour of the majority spin. It is on the verge of being a half-metal, and isn't counted as one: the minority spin has a gap of 0.89 eV, with the Fermi level within 0.05 eV of its upper edge."]}, "run_times": {"this_calculation": ["VASP, PBEsol single point, 9 runs (spin-polarised): from 11 s (2 atoms, 6×6×6 k-mesh, light settings) to 3.9 min (8 atoms, 1,024 k-points) on 16 vCPUs, summing to 12 min.", "The learned potential PET-OMat, finite-difference Hessian to precondition DFT's relaxation, 4 runs: from 9 s (2 atoms) to 10 s (8 atoms) on 4 vCPUs (Intel Xeon), summing to 37 s.", "VASP, PBEsol relaxation, 5 runs (spin-polarised, 3 steps): from 47 s (2 atoms, 12×12×12 k-mesh) to 12 min (8 atoms, 1,024 k-points) on 16 vCPUs, summing to 18 min.", "VASP, PBEsol single point with band energies (2 atoms, 16×16×16 k-mesh, bands at 535 k-points, spin-polarised): 48 s on 16 vCPUs (Intel Xeon).", "Together these used 8.1 vCPU-hours."]}}